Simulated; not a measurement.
{"formula": "PbO2", "space_group": "Pbcn", "property": "doping limits", "method": {"name": "r²SCAN supercells of the charged native defects, at one k-point, corrected for their size, and set against HSE06's band edges", "program": "VASP 6.6.1, with our DFT code for the band edges and the permittivity, and pydefect 0.10.1 for the correction", "known_error": "Where two crystals' limits differed by 0.75 eV or more, the one with the lower value had reached the higher measured carrier density in 26 of 26 p-type pairs, mostly against three oxides, and 36 of 47 n-type ones, and in wide gaps the limits can be too hopeful by 0.7 eV or more."}, "notes": ["A limit is the Fermi level at which the first of these native defects costs nothing, and says nothing of whether a dopant dissolves or is shallow.", "The values leave out spin–orbit coupling."], "caution": "Some of these results are doubtful; see the notes after them.", "values": {"host_band_gap_eV": 0.2, "p_type_limit_above_valence_band_eV": null, "n_type_limit_below_conduction_band_eV": -3.19, "growth_for_these_limits": "the one that needs the least gas"}, "structure": {"cell": {"a": 5.044, "b": 5.949, "c": 5.479}, "sites": [["Pb", "4c", 0, 0.179, 0.25], ["O", "8d", 0.2325, 0.0958, 0.5722]], "relaxed_in": "r²SCAN", "starting_structure": "a measured one from the Crystallography Open Database"}, "ground_state": {"method": "r²SCAN", "program": "our DFT code", "energy_above_hull_meV_per_atom": 0, "magnetic_order": "none"}, "notes_on_the_results": {"notes": ["The limits are from vacancies of Pb and O; interstitial Pb and O; the antisites O on Pb and Pb on O. Net charges are in brackets, with any spin. With its electrons paired, each is taken at its usual charges, or, if it has none, at growing charges of both signs, up to one that is too great for it, and beyond 4 only as far as its ions' full charges lead. Unpaired electrons are tried where one of those states has a level for them. A listed state needn't be the defect's stable one anywhere in the gap, and at a high charge may include carriers that the host traps beside it. The supercell has 48 atoms, and its images lie 9.5 Å apart. There, at one mean-value k-point, away from Γ, VASP relaxed 42 defect structures with PBEsol, and then, with r²SCAN, each defect's best at each charge that it held. A relaxation stops, often at its first step in the second functional, once it is predicted to gain under 4 meV more in the first or 8 meV in the second, and that gain is counted. One that runs out of steps may have up to 50 meV left. The size correction (after Kumagai and Oba) uses a static permittivity of 18 to 23 by axis, from our DFT code's perturbation theory with r²SCAN. That functional gives this crystal next to no gap, so the permittivity is a rough one, from a coarse k-mesh that avoids the points of high symmetry, and with the response to a field in HSE06.", "Aligned by the mean electrostatic potential, HSE06's valence-band top lies 0.69 eV below r²SCAN's, and its conduction-band bottom 0.46 eV below r²SCAN's, whose bands overlap by 0.03 eV with the supercell's settings. Since its bands meet or nearly do, r²SCAN's edges needn't be the same states as HSE06's, so whatever rests on them is rough. The chemical potentials are bounded by the crystal's competing phases, calculated in our DFT code with r²SCAN at 0 K, and by O₂ at 1000 K and 1 bar, with free energies from CODATA and the NIST-JANAF tables. Any lower form of its own formula is ignored.", "p-type limit: not settled, since the whole cell rearranged around Pb on O (6+) and Pb on O (5+), which might pin first. The structures that did settle put it at 1.19 eV or more, counted from the valence-band top into the gap. With the Fermi level at that value, the O vacancy (2+) costs nothing. This is with chemical potentials, counted from the elements at 0 K, of −2.39 eV for Pb and −0.25 eV for O, in equilibrium with solid Pb₃O₄ from the Materials Project. By these energies the crystal can't form from O₂ at 1000 K and 1 bar (−1.10 eV for O), so the growth that needs the least of that gas is taken, whether or not it is the best. For p-type doping it is usually the worst.", "In that growth, with the Fermi level at the valence-band top, the formation energies, in the order in which the donors would pin it, are −2.39 eV for the O vacancy (2+), −3.96 eV for interstitial Pb (4+), −3.65 eV for Pb on O (4+), 1.59 eV for O on Pb (4+, spin 1), 2.38 eV for O on Pb (3+, spin 3/2), 3.70 eV for O on Pb (2+, spin 1) and 4.65 eV for O on Pb (+, spin 1/2). Around the O vacancy (2+), its 3 nearest Pb (at first 2.14 to 2.24 Å away) move about 0.25 Å outwards.", "n-type limit: −3.19 eV, counted from the conduction-band bottom into the gap, and so inside the band. Only with the Fermi level there would the Pb vacancy (4−) cost nothing. This is in the same growth.", "In that growth, with the Fermi level at the conduction-band bottom, the formation energies, in the order in which the acceptors would pin it, are 12.75 eV for the Pb vacancy (4−), 7.14 eV for interstitial O (2−), 11.18 eV for the Pb vacancy (3−, spin 1/2), 9.32 eV for O on Pb (2−), 5.00 eV for interstitial O (−, spin 1/2) and 7.40 eV for O on Pb (−, spin 1/2). Where a defect costs more at a greater charge, by these energies it never takes that charge with the Fermi level in the gap. Around the Pb vacancy (4−), its 6 nearest O (at first 2.14 to 2.24 Å away) move by 0.1 to 0.3 Å outwards.", "O on Pb (5+) is left out, since it doesn't hold that charge here, and takes electrons from the valence band or from distant atoms. Interstitial Pb (2+), Pb on O (2+), O on Pb (4−), O on Pb (3−) and Pb on O (2−) are left out, since each doesn't hold that charge here, and gives electrons to the conduction band or to distant atoms. Whether a defect holds a charge was tested only in PBEsol or r²SCAN, so a state that is left out might be held with the Fermi level between r²SCAN's band edge and HSE06's. Far inside a band, a charge state that wasn't calculated can form first. So may one that the defect doesn't hold at the band's edge. Such a limit can therefore be too hopeful, by up to about 1 eV.", "Another form of this crystal is 2 meV per atom lower, so this one may be unstable to a distortion that this supercell can't hold.", "The remaining notes are on the crystal's structure and ground state.", "The ground state's bands, in r²SCAN, touch or overlap only slightly, and that functional can close a real gap."]}, "run_times": {"this_property": ["Our DFT code, r²SCAN single point (12 atoms, 54 k-points): 4 s on 4 vCPUs (AMD EPYC 9R45).", "Our DFT code, HSE06 single point with band energies, 3 runs (12 atoms, 108 k-points, bands at 4 k-points): 75 to 94 s each on 16 vCPUs (AMD EPYC), summing to 4.3 min.", "Our DFT code, r²SCAN single point with band energies (12 atoms, 108 k-points, bands at 4 k-points): 5 s on 4 vCPUs (AMD EPYC 9R45).", "Our DFT code, r²SCAN DFPT permittivity and Born charges with their ground state, stopped by an error (12 atoms, 54 k-points): 2.1 min on 16 vCPUs (AMD EPYC).", "Our DFT code, HSE06 DFPT permittivity and Born charges with their ground state (12 atoms, 54 k-points): 6.7 min on 16 vCPUs (Intel Xeon 6975P-C).", "Our DFT code, r²SCAN DFPT Γ-point phonons with their ground state (12 atoms, 54 k-points): 12 min on 16 vCPUs (Intel Xeon).", "pydefect, finite-size charge corrections, 60 runs: 1 to 3 s each on 4 vCPUs, summing to 2.1 min.", "Its runs, timed or not, include those on the perfect crystal, and any on an element, but not those behind its hull of competing phases."]}}